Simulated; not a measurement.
{"formula": "CrRhIr6", "space_group": "P4/mmm", "property": "Bader charges", "method": {"name": "r²SCAN, with Bader's analysis of the density", "program": "our DFT code", "known_error": "In our tests on over 100 crystals, our DFT code's and VASP's mean charges of an element differed by 0.01 e in the median, and by about 0.3 e at most, in perchlorates, where our DFT code's match a calculation with all the electrons."}, "notes": ["Sites are numbered by element in the order of the structure's list, and are given only where an element's atoms differ by 0.05 e or more.", "A Bader charge is not an oxidation state: in a salt it's usually smaller, and in an alloy it also counts how the atoms share the space.", "Our own script averages the atoms' charges, and gives any maximum of the density on a bond between two like atoms of a non-metal or metalloid to those atoms.", "Electrons between the atoms, as in an electride, count as an atom's unless the density has a maximum there.", "The values leave out spin–orbit coupling.", "The remaining notes are on the crystal's structure and ground state.", "r²SCAN puts the magnetic metals Cr, Fe and Co too low in energy beside many of their compounds, so one that has been made can seem unstable, most of all where that element is among its competing phases.", "r²SCAN can give a metal moments that are too large, or that the real one lacks, and can choose the wrong order."], "structure": {"cell": {"a": 3.819, "c": 7.647}, "sites": [["Cr", "1a", 0, 0, 0], ["Rh", "1b", 0, 0, 0.5], ["Ir", "1c", 0.5, 0.5, 0], ["Ir", "1d", 0.5, 0.5, 0.5], ["Ir", "4i", 0, 0.5, 0.2473]], "relaxed_in": "r²SCAN", "starting_structure": "a calculated one from the Alexandria database"}, "values": {"mean_charges_e": {"Cr": 1.14, "Rh": 0.16, "Ir": -0.22}, "charges_of_unlike_sites_e": {"Ir1": -0.32, "Ir2": -0.1, "Ir3": -0.22}, "mean_basin_volumes_Å3": {"Cr": 8.7, "Rh": 12.7, "Ir": 15.0}}, "ground_state": {"method": "r²SCAN", "program": "our DFT code", "energy_above_hull_meV_per_atom": 18, "magnetic_order": "antiferromagnetic"}, "run_times": {"this_property": ["Our DFT code, r²SCAN single point with Bader charges (16 atoms, 392 k-points, spin-polarised): 35 s on 16 vCPUs (AMD EPYC)."]}}